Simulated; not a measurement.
{"formula": "Ba2NdNbO6", "space_group": "C2/m", "property": "Bader charges", "method": {"name": "r²SCAN, with Bader's analysis of the density", "program": "our DFT code", "known_error": "In our tests on ten compounds of lanthanides with 4f in the core, our DFT code's charge on the lanthanide was 0.03 to 0.08 e higher than VASP's, and no other element's differed by more."}, "notes": ["A Bader charge is not an oxidation state: in a salt it's usually smaller, and in an alloy it also counts how the atoms share the space.", "Our own script averages the atoms' charges, and gives any maximum of the density on a bond between two like atoms of a non-metal or metalloid to those atoms.", "The remaining notes are on the crystal's structure and ground state.", "Nd is calculated as trivalent, with its 4f electrons held in the core, so their moment and levels are left out. Its PAW file is pslibrary's, regenerated with an added f projector that was set by agreement with VASP.", "The gap in r²SCAN is usually too narrow, but the 4f levels that are left out, above all Pr's and Tb's, can really lie inside a wide gap, and make the real one narrower still."], "values": {"mean_charges_e": {"Ba": 1.58, "Nd": 2.17, "Nb": 2.87, "O": -1.37}, "mean_basin_volumes_Å3": {"Ba": 23.5, "Nd": 16.0, "Nb": 8.9, "O": 14.5}}, "structure": {"cell": {"a": 10.483, "b": 6.064, "c": 6.119, "beta": 125.28}, "sites": [["Ba", "4i", 0.2486, 0, 0.7434], ["Nd", "2a", 0, 0, 0], ["Nb", "2d", 0, 0.5, 0.5], ["O", "4i", 0.271, 0, 0.2061], ["O", "8j", 0.0351, 0.2678, 0.3072]], "relaxed_in": "r²SCAN", "starting_structure": "a measured one from the Crystallography Open Database"}, "ground_state": {"method": "r²SCAN", "program": "our DFT code", "energy_above_hull_meV_per_atom": 0, "magnetic_order_without_4f_moments": "none"}, "run_times": {"this_property": ["Our DFT code, r²SCAN single point with Bader charges (10 atoms, 6×6×6 k-mesh): 18 s on 4 vCPUs (AMD EPYC)."]}}